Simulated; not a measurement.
{"formula": "Au3HfTe4", "space_group": "P-43m", "property": "plasma frequency and Fermi velocity", "method": {"name": "r²SCAN+rVV10", "program": "The DFT code and BoltzTraP2 26.3.1", "known_error": "In our tests on 28 metals, its plasma frequencies missed the measured ones by 13% in the median and were mostly too high, most of all in the magnets Fe and FeSn, at 1.7 and 2.6 times the measured."}, "notes": ["BoltzTraP2 interpolated the bands from 56 irreducible k-points. The sums over the Fermi surface are at 300 K, without spin–orbit coupling. The plasma frequency is Drude's, unscreened. All electrons are taken to have one mean free path λ, which isn't calculated. Correlations that make electrons heavier are left out."], "values": {"plasma_frequency_eV": 2.83, "rms_fermi_velocity_1e5_m_per_s": 4.52, "resistivity_times_mean_free_path_1e-16_ohm_m2": 28.8}, "structure": {"cell": {"a": 6.151}, "sites": [["Au", "3c", 0, 0.5, 0.5], ["Hf", "1b", 0.5, 0.5, 0.5], ["Te", "4e", 0.2335, 0.2335, 0.2335]], "relaxed_in": "r²SCAN+rVV10", "starting_structure": "a calculated one from the Alexandria database"}, "ground_state": {"method": "r²SCAN+rVV10", "program": "dft", "energy_above_hull_meV_per_atom": 63, "magnetic_order": "none"}, "notes_on_the_results": {"notes": ["On their own k-mesh, these sums have 0.43 states per eV and atom at the Fermi level."]}, "run_times": {"this_property": ["r²SCAN+rVV10 single point with band energies, 2 runs (8 atoms, 256 k-points): 21 s (bands at 28 k-points) and 33 s (bands at 56 k-points) on 4 vCPUs (AMD EPYC).", "r²SCAN+rVV10 single point with band energies (8 atoms, 256 k-points, bands at 320 k-points): 27 s on 16 vCPUs (AMD EPYC).", "BoltzTraP2, band interpolation and Boltzmann transport, 2 runs (8 atoms, 3 bands): 3 s (28 irreducible k-points) and 4 s (56 irreducible k-points) on 4 vCPUs (AMD EPYC).", "Together these used 11 vCPU-minutes."]}}